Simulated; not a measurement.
{"material": "amorphous BLaO₃ on 4H-SiC", "family": "amorphous insulators on GaN and silicon carbide", "design": {"channel": "4H-SiC", "host": "La", "guest": "B", "share": 0.5, "nitrogen": 0}, "what": "one cell of amorphous BLaO₃", "formula": "La21B21O63", "method": "Quenched from the melt with the learned potential PET-MAD, which also gave the vibrations, and relaxed with its cell in r²SCAN (our DFT code). The gap with vibrations is from one snapshot, so its difference from the gap at rest is noisy. A gap is at Γ. It passes over one filled level for every 20 anions, and up to as many empty ones that are spread over fewer than ten atoms. The optical permittivity is from r²SCAN in VASP.", "check_against_measurements": {"summary": "Barriers for holes were compared with 18 photoemission values from three groups, mostly of simple oxides on GaN. A change of insulator within one group's values was 0.63 eV off, against 1.03 eV for predicting no change, but among the metal oxides alone it was hardly better than predicting no change. Barriers for electrons failed the same check (1.6 eV off, no better than no change), and oxynitrides, the interface's own dipole and the other properties are unchecked.", "properties": {"barrier for holes": {"bar": "missed, with an error in a change of 0.63 eV, where 0.5 was allowed and predicting no change gives 1.03", "least_change_taken_as_resolved": "0.65 eV"}}, "failed": {"barrier for electrons": "an error in a change of 1.63 eV, against a bar of 0.50 and 1.60 for predicting no change"}}, "known_limit": "Against 12 measured cases on GaN and SiC, ten of this method's conduction edges were within about 0.8 eV, as often high as low. MgO's was about 3 eV too low, and that of an oxide of Al and Ti 1.5 eV too high. So a change in the barrier for electrons between insulators was no better than predicting none.", "caveats": ["By our own rule, a cell is partly crystallised if its cations' strongest Bragg peak is over half a perfect crystal's. Glassy ones have 0.15 to 0.4 of it, and some lie between.", "The hybrid's gaps of these glasses can miss those of real films by about 2 eV either way. Silica's is 9.9 eV against a measured 8.9 (Afanas'ev and Stesmans, 2000), and MgO's barriers on GaN are 2.3 eV for holes and 0.1 for electrons, against a measured 1.2 and 2.8 (Supardan and colleagues, 2019)."], "quench_ps": 13.8, "partly_crystallised": false, "density_g_cm3": 4.804, "optical_permittivity_zz": 3.324, "gap_ev": {"r2scan": 4.807, "hse06": 6.088, "dielectric_dependent_pbe0": 7.333, "dielectric_dependent_pbe0_with_vibrations": 6.719}, "cations": {"B": {"anions_around": 3.0, "median_bond_angstrom": 1.376}, "La": {"anions_around": 7.571, "median_bond_angstrom": 2.542}}, "largest_force_left_ev_angstrom": 0.027, "structure_from_learned_potential": {"lattice_angstrom": [[11.3, 0.0, 0.0], [0.0, 11.3, 0.0], [0.0, 0.0, 11.3]], "sites_fractional": [["O", 0.463, 0.0745, 0.87], ["O", 0.2012, 0.0583, 0.3373], ["O", 0.525, 0.8588, 0.2962], ["O", 0.6982, 0.8879, 0.4103], ["O", 0.8372, 0.9749, 0.919], ["O", 0.8406, 0.6241, 0.1797], ["La", 0.6337, 0.4606, 0.0598], ["La", 0.0653, 0.3376, 0.6804], ["La", 0.7707, 0.0597, 0.2742], ["O", 0.7018, 0.3922, 0.8321], ["B", 0.7928, 0.2609, 0.125], ["O", 0.0412, 0.4156, 0.2369], ["O", 0.6906, 0.2424, 0.1879], ["La", 0.0997, 0.7241, 0.2469], ["La", 0.8405, 0.085, 0.7241], ["O", 0.8001, 0.7093, 0.6315], ["B", 0.0964, 0.997, 0.317], ["La", 0.8947, 0.8386, 0.4962], ["O", 0.2068, 0.9865, 0.7363], ["O", 0.7443, 0.9073, 0.6627], ["B", 0.1004, 0.7346, 0.9923], ["B", 0.3625, 0.3784, 0.6693], ["B", 0.6345, 0.8253, 0.3301], ["O", 0.3255, 0.7231, 0.7079], ["O", 0.4145, 0.2039, 0.1544], ["O", 0.5075, 0.5615, 0.8745], ["B", 0.5335, 0.0356, 0.9598], ["O", 0.3513, 0.2532, 0.6765], ["O", 0.6508, 0.1508, 0.6575], ["O", 0.113, 0.2418, 0.0221], ["B", 0.6164, 0.5183, 0.3876], ["O", 0.5126, 0.7018, 0.6167], ["O", 0.4883, 0.9629, 0.0427], ["O", 0.5669, 0.1061, 0.3572], ["La", 0.4284, 0.6964, 0.2042], ["O", 0.8418, 0.0645, 0.4801], ["B", 0.9428, 0.5316, 0.8221], ["O", 0.1285, 0.641, 0.5482], ["O", 0.0388, 0.0888, 0.8094], ["B", 0.8872, 0.1776, 0.4786], ["O", 0.061, 0.5063, 0.8202], ["O", 0.7046, 0.7542, 0.8108], ["O", 0.7395, 0.9417, 0.0979], ["La", 0.3335, 0.6001, 0.5107], ["B", 0.7492, 0.7931, 0.7048], ["B", 0.4331, 0.7732, 0.6718], ["B", 0.8173, 0.3769, 0.8031], ["O", 0.3653, 0.0947, 0.5381], ["O", 0.9232, 0.2285, 0.5818], ["O", 0.5031, 0.5558, 0.3937], ["La", 0.2329, 0.9164, 0.5372], ["O", 0.0443, 0.4479, 0.4968], ["B", 0.8061, 0.7186, 0.2482], ["La", 0.8629, 0.4572, 0.3404], ["O", 0.8706, 0.4744, 0.7355], ["O", 0.863, 0.168, 0.0975], ["O", 0.3156, 0.2664, 0.9783], ["O", 0.416, 0.4729, 0.1714], ["O", 0.2676, 0.5754, 0.2829], ["O", 0.6955, 0.5101, 0.4794], ["O", 0.1897, 0.2164, 0.5489], ["O", 0.9716, 0.6277, 0.4119], ["La", 0.5433, 0.2478, 0.7915], ["B", 0.4178, 0.2592, 0.0469], ["O", 0.8809, 0.8062, 0.2784], ["O", 0.0794, 0.8938, 0.3824], ["O", 0.5181, 0.3055, 0.9994], ["O", 0.0197, 0.9565, 0.6441], ["La", 0.0177, 0.4308, 0.0437], ["O", 0.3267, 0.781, 0.4334], ["B", 0.2214, 0.1913, 0.0068], ["La", 0.5179, 0.291, 0.3129], ["O", 0.3101, 0.3727, 0.3281], ["La", 0.0154, 0.0435, 0.0261], ["O", 0.8903, 0.2875, 0.8282], ["O", 0.0187, 0.8063, 0.0491], ["O", 0.8228, 0.3772, 0.099], ["La", 0.267, 0.5914, 0.8532], ["La", 0.5712, 0.0025, 0.5465], ["O", 0.4034, 0.7175, 0.9688], ["O", 0.6842, 0.7249, 0.276], ["B", 0.3006, 0.1833, 0.5839], ["O", 0.0142, 0.0407, 0.2414], ["La", 0.1255, 0.2699, 0.349], ["O", 0.653, 0.4627, 0.2814], ["O", 0.2346, 0.0711, 0.0204], ["O", 0.2655, 0.4471, 0.6833], ["O", 0.8971, 0.2384, 0.3729], ["O", 0.2736, 0.83, 0.1789], ["B", 0.5061, 0.654, 0.9518], ["B", 0.0503, 0.5725, 0.4902], ["La", 0.6489, 0.5644, 0.6866], ["B", 0.088, 0.009, 0.7318], ["O", 0.474, 0.4194, 0.6569], ["B", 0.7444, 0.0009, 0.9937], ["La", 0.8034, 0.7573, 0.9944], ["O", 0.4426, 0.8925, 0.6849], ["O", 0.653, 0.0705, 0.9488], ["O", 0.1597, 0.77, 0.8938], ["La", 0.3277, 0.912, 0.8862], ["B", 0.3286, 0.4717, 0.257], ["O", 0.128, 0.6249, 0.0431], ["La", 0.3815, 0.0025, 0.2209], ["O", 0.8905, 0.5795, 0.9178], ["O", 0.5968, 0.6678, 0.0346]]}, "structure_after_r2scan": {"lattice_angstrom": [[11.29, 0.044, -0.056], [0.044, 11.341, 0.377], [-0.056, 0.377, 11.223]], "sites_fractional": [["O", 0.4327, 0.0788, 0.9105], ["O", 0.1824, 0.0763, 0.3437], ["O", 0.5309, 0.8287, 0.2949], ["O", 0.7081, 0.8705, 0.4009], ["O", 0.8121, 0.9706, 0.9092], ["O", 0.8699, 0.6194, 0.1898], ["La", 0.6107, 0.442, 0.0616], ["La", 0.081, 0.2897, 0.7228], ["La", 0.7711, 0.0606, 0.271], ["O", 0.6745, 0.3652, 0.7888], ["B", 0.7875, 0.2671, 0.1113], ["O", 0.0387, 0.4193, 0.2482], ["O", 0.6858, 0.2521, 0.1776], ["La", 0.0982, 0.7156, 0.2411], ["La", 0.8287, 0.076, 0.7068], ["O", 0.8002, 0.6998, 0.6253], ["B", 0.0936, 0.9937, 0.3241], ["La", 0.9096, 0.8319, 0.4996], ["O", 0.1982, 0.0081, 0.7552], ["O", 0.7518, 0.8963, 0.6525], ["B", 0.0937, 0.7286, 0.9842], ["B", 0.3595, 0.4133, 0.6597], ["B", 0.6466, 0.8088, 0.3214], ["O", 0.3124, 0.7657, 0.6794], ["O", 0.4172, 0.1935, 0.1678], ["O", 0.5188, 0.5515, 0.8661], ["B", 0.5144, 0.0229, 0.9854], ["O", 0.4127, 0.318, 0.6014], ["O", 0.6325, 0.1257, 0.6621], ["O", 0.0875, 0.2427, 0.9756], ["B", 0.6185, 0.5188, 0.3924], ["O", 0.5145, 0.7548, 0.6223], ["O", 0.4791, 0.9329, 0.0612], ["O", 0.5785, 0.0848, 0.3461], ["La", 0.4391, 0.6988, 0.1693], ["O", 0.8487, 0.0579, 0.4774], ["B", 0.9312, 0.5261, 0.8216], ["O", 0.1694, 0.599, 0.5765], ["O", 0.0149, 0.0753, 0.8124], ["B", 0.9095, 0.1638, 0.4711], ["O", 0.0446, 0.4838, 0.8103], ["O", 0.7084, 0.7415, 0.8052], ["O", 0.7494, 0.9346, 0.1037], ["La", 0.3591, 0.6767, 0.4833], ["B", 0.7539, 0.7816, 0.6979], ["B", 0.4253, 0.8138, 0.6781], ["B", 0.7944, 0.3677, 0.7755], ["O", 0.4046, 0.144, 0.4971], ["O", 0.9868, 0.1872, 0.5608], ["O", 0.5179, 0.5849, 0.3932], ["La", 0.232, 0.9824, 0.5514], ["O", 0.0535, 0.4292, 0.5237], ["B", 0.8268, 0.712, 0.2504], ["La", 0.869, 0.4613, 0.3649], ["O", 0.8378, 0.4843, 0.7532], ["O", 0.8579, 0.1721, 0.0955], ["O", 0.2872, 0.2714, 0.013], ["O", 0.424, 0.4746, 0.181], ["O", 0.2836, 0.5844, 0.2905], ["O", 0.695, 0.5044, 0.4898], ["O", 0.2277, 0.2167, 0.5752], ["O", 0.0076, 0.6203, 0.4364], ["La", 0.5247, 0.2212, 0.7888], ["B", 0.4012, 0.2521, 0.0583], ["O", 0.9003, 0.7927, 0.2915], ["O", 0.1006, 0.8891, 0.3971], ["O", 0.4918, 0.3, 0.9916], ["O", 0.0257, 0.938, 0.6577], ["La", 0.0186, 0.436, 0.0497], ["O", 0.3715, 0.8921, 0.4519], ["B", 0.1961, 0.192, 0.0074], ["La", 0.516, 0.2748, 0.3286], ["O", 0.3163, 0.3753, 0.3396], ["La", 0.9954, 0.0383, 0.0284], ["O", 0.8696, 0.2758, 0.7775], ["O", 0.016, 0.8044, 0.0389], ["O", 0.8137, 0.3792, 0.0634], ["La", 0.2435, 0.5984, 0.7903], ["La", 0.5693, 0.9745, 0.5364], ["O", 0.4011, 0.7075, 0.9379], ["O", 0.7039, 0.7198, 0.26], ["B", 0.346, 0.2247, 0.5572], ["O", 0.0056, 0.0171, 0.2433], ["La", 0.1285, 0.2846, 0.3817], ["O", 0.6514, 0.4541, 0.296], ["O", 0.2076, 0.0719, 0.0311], ["O", 0.2754, 0.3885, 0.7422], ["O", 0.8938, 0.2438, 0.3747], ["O", 0.2757, 0.8236, 0.1856], ["B", 0.5055, 0.6451, 0.933], ["B", 0.0788, 0.5498, 0.5153], ["La", 0.633, 0.5714, 0.6814], ["B", 0.0773, 0.0005, 0.7442], ["O", 0.4079, 0.5212, 0.6398], ["B", 0.7308, 0.9916, 0.9949], ["La", 0.7985, 0.7483, 0.9905], ["O", 0.4371, 0.925, 0.7145], ["O", 0.6311, 0.0606, 0.9644], ["O", 0.1483, 0.7634, 0.8805], ["La", 0.3098, 0.9082, 0.9071], ["B", 0.339, 0.4771, 0.2697], ["O", 0.1242, 0.6221, 0.0459], ["La", 0.3791, 0.9902, 0.2503], ["O", 0.9045, 0.5898, 0.9157], ["O", 0.5929, 0.6594, 0.0221]]}, "run_times": ["r²SCAN and HSE06 on the channel's crystal in our DFT code (8 atoms): 8 s on 16 vCPUs (Intel Xeon).", "melt, quench and vibrations of the glass with PET-MAD, 6 runs (105 atoms): 2,543 to 3,599 s each on 4 vCPUs (AMD EPYC).", "r²SCAN relaxation of the glass in our DFT code, 6 runs (105 atoms): 509 to 1,582 s each on 16 vCPUs (AMD EPYC, Intel Xeon).", "levels of the glass in our DFT code, once with HSE06 and twice with dielectric-dependent PBE0, 6 runs (105 atoms): 310 to 677 s each on 16 vCPUs (AMD EPYC, Intel Xeon).", "melt and quench of the insulator on the channel with PET-MAD, 10 runs (280 atoms): 1,068 to 3,169 s each on 16 vCPUs (AMD EPYC, Intel Xeon).", "r²SCAN relaxation of the stack in our DFT code, 10 runs (376 atoms): 265 to 676 s each on 16 vCPUs (Intel Xeon)."]}